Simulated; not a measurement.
{"formula": "FePd6Au", "space_group": "P4/mmm", "property": "magnetocrystalline anisotropy and orbital moments", "method": {"name": "r²SCAN with spin–orbit coupling, in the projected form, by second variation, summed by tetrahedra", "program": "dft", "known_error": "On 20 ferromagnetic metals in our tests, given their measured structures and orders, it had the measured easy direction for 16 and the anisotropy constant within a factor of two for 10, but another order can reverse its sign. r²SCAN has no unique form for spins that can tilt. On 60 random magnets with small cells, in the DFT code but with smearing, older PAW data and coarser k-meshes, the spin–orbit part in its multicollinear form, which we trust less, differed from the projected form's by a median of 21%, and had the other sign for 6. In the projected form, second variation came within 10% of self-consistent runs for 56 of the 58 of those that had both."}, "notes": ["With so heavy an element, second variation can be a third off a self-consistent result.", "The anisotropy is for 0 K, and includes the dipolar energy. We haven't tested the orbital moments against measurements.", "An element's sites are numbered as they come in the structure.", "The remaining notes are on the crystal's structure and ground state.", "r²SCAN puts the magnetic metals Cr, Fe and Co too low in energy beside many of their compounds, so one that has been made can seem unstable, most of all where that element is among its competing phases.", "r²SCAN can give a metal moments that are too large, or that the real one lacks, and can choose the wrong order."], "structure": {"cell": {"a": 3.916, "c": 7.805}, "sites": [["Fe", "1a", 0, 0, 0], ["Pd", "1c", 0.5, 0.5, 0], ["Pd", "1d", 0.5, 0.5, 0.5], ["Pd", "4i", 0, 0.5, 0.2374], ["Au", "1b", 0, 0, 0.5]], "relaxed_in": "r²SCAN", "starting_structure": "a calculated one from the Alexandria database"}, "values": {"anisotropy_constant_MJ_per_m3": -0.37, "anisotropy_energy_meV_per_magnetic_atom": -0.27, "easy_plane_at_right_angles_to": "c", "direction_is_clear_of_the_k_point_error": true, "field_that_turns_it_out_of_the_plane_T": 1.8, "spin_magnetisation_T": 0.51, "orbital_moments_μB": {"spins along c": {"Fe": 0.066, "Pd1": 0.033, "Pd2": 0.025, "Pd3": 0.032, "Au": 0.016}, "spins along [110]": {"Fe": 0.062, "Pd1": 0.034, "Pd2": 0.031, "Pd3": 0.032, "Au": 0.01}}}, "ground_state": {"method": "r²SCAN", "program": "dft", "energy_above_hull_meV_per_atom": 4, "magnetic_order": "ferromagnetic"}, "notes_on_the_results": {"notes": ["Spin–orbit coupling is added to the collinear state by second variation. In r²SCAN the spin moments within atomic spheres are Fe 3.56, Pd1 0.38, Pd2 0.24, Pd3 0.31 μB. The magnetic atoms are taken to be those of Fe.", "The spins lie in the plane at right angles to c. Along c they cost 0.273 meV per magnetic atom more, so K = −0.366 MJ/m³, to within about 0.062 from the k-points and how they are summed.", "In meV per magnetic atom, the energy along [110] less that along c is made of −0.151 from spin–orbit coupling in second variation with smearing, −0.077 from removing the smearing and −0.045 from the dipolar fields between the atoms (without a sample's shape). Half the change in each element's spin–orbit energy is Fe −0.019, Pd +0.009, Au −0.066. That splits what two elements cause together equally between them, and would add up to the first part if second order were exact. Here the shares add up to −0.076, which is far from it, so they are at best a rough guide to which element causes the anisotropy.", "Orbital moments are means over a site's atoms, projected on orthogonalised (Löwdin) atomic orbitals, in second variation, and positive where parallel to the atom's spin.", "As a magnet it has no easy axis, and so no magnetic hardness.", "The dipolar part is summed over the spin density of the run without spin–orbit coupling. It leaves out each atom's field on itself, taking an atom to be all the points that lie nearest to it.", "In its projected form, r²SCAN sees the spin density only along the direction that is being tested, so a tilt of the spins away from that direction has no exchange field.", "By the DFT code's own check, second variation's spin–orbit part may be off even in sign, through terms of higher order in the coupling or too coarse a k-mesh.", "The finest k-mesh has 3,456 points. The directions' energies are summed on it by tetrahedra, which have no smearing but converge more slowly with the k-mesh. The density, the spin and orbital moments and the elements' shares have a Gaussian smearing of 0.1 eV. The PAW data and the cutoff, of 561 eV, are the defaults of the DFT code."]}, "run_times": {"this_property": ["r²SCAN single point (8 atoms, 432 k-points, spin-polarised): 40 s on 4 vCPUs (Intel Xeon).", "NumPy and SciPy, dipolar sum over the spin density: 6 s on 4 vCPUs (Intel Xeon).", "r²SCAN single point with force-theorem magnetic anisotropy, continued from the converged state (8 atoms, 432 k-points, 3,456-point k-mesh for the non-self-consistent bands, spin-polarised): 7.2 min on 4 vCPUs (Intel Xeon).", "Together these used 32 vCPU-minutes."]}}